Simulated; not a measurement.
{"formula": "Hg(AsF6)Cl", "space_group": "C2", "property": "relaxed structure and formation energy", "method": {"name": "r²SCAN", "program": "dft", "known_error": "On oxides and halides in our tests, it missed measured formation enthalpies by 0.07 eV per atom and volumes by 1% on average. Its competing phases and elements may have used any of our builds. Put on one zero, their energies agreed within 0.13 meV per atom in nine of ten, but about one magnetic run in fifty ended in another state."}, "notes": ["A learned potential took the relaxation's first steps, and DFT finished it. No distortion of lower symmetry was looked for, except any that an order of spins or orbitals brings, so the crystal may be unstable against one.", "The values with spin–orbit coupling rest on a further run, with no atom moved. All the others leave it out.", "The hull is built from a list of measured and predicted phases of these elements, in the same method. Most of those were relaxed by a learned potential and then loosely by DFT, which in a few left the potential's cell as it was.", "A label such as F1 counts that element's sites, in the structure's order.", "The gap of a halide in r²SCAN is typically 25 to 35% too narrow, by our tests."], "values": {"formation_energy_eV_per_atom": -1.937, "energy_above_hull_meV_per_atom": 0, "cohesive_energy_eV_per_atom": 3.04, "band_gap_eV": 2.64, "gap_is_direct": false, "least_direct_gap_eV": 2.78, "density_g_per_cm3": 4.86, "volume_Å3_per_atom": 16.14, "magnetic_order": "none", "formation_energy_with_spin_orbit_eV_per_atom": -1.932, "band_gap_with_spin_orbit_eV": 2.62, "least_direct_gap_with_spin_orbit_eV": 2.73, "dimensions_of_bonding": 3, "is_polar": true, "nearest_neighbours_Å": {"As–F": 1.71, "Hg–Cl": 2.43}, "neighbours": {"Hg": "2 Cl at 2.43 Å and 4 F (2 at 2.48 and 2 at 2.60 Å)", "As": "6 F (2 at 1.71, 2 at 1.75 and 2 at 1.77 Å) [AsF₆ octahedron, angles 86 to 92°]", "Cl": "2 Hg at 2.43 Å (137° apart)", "F1": "1 As at 1.77 Å and 1 Hg at 2.48 Å (As–F–Hg 108°)", "F2": "1 As at 1.71 Å", "F3": "1 As at 1.75 Å and 1 Hg at 2.60 Å (As–F–Hg 136°)"}, "lowest_mixture_of_other_formulas": [{"formula": "Hg(AsF6)F", "space_group": "P2_1/c", "share_of_atoms": 0.5, "formation_energy_eV_per_atom": -2.077, "structure_is_from": "the Materials Project"}, {"formula": "AsF5", "space_group": "P6_3/mmc", "share_of_atoms": 0.333, "formation_energy_eV_per_atom": -2.216, "structure_is_from": "the Materials Project"}, {"formula": "HgCl2", "space_group": "Pnma", "share_of_atoms": 0.167, "formation_energy_eV_per_atom": -0.796, "structure_is_from": "the Materials Project"}], "energy_above_that_mixture_meV_per_atom": -27}, "structure": {"cell": {"a": 7.984, "b": 8.277, "c": 4.524, "beta": 103.69}, "sites": [["Hg", "2a", 0, 0, 0], ["As", "2a", 0, 0.5805, 0], ["Cl", "2b", 0, 0.1085, 0.5], ["F", "4c", 0.0956, 0.7374, 0.249], ["F", "4c", 0.101, 0.4371, 0.2533], ["F", "4c", 0.1777, 0.5866, 0.8372]], "relaxed_in": "r²SCAN", "before_relaxation": {"source": "a calculated one from the Alexandria database", "space_group": "P1", "cell": {"a": 4.594, "b": 5.593, "c": 6.131, "alpha": 91.76, "beta": 96.74, "gamma": 100.6}, "sites": [["Hg", "1a", 0, 0, 0], ["As", "1a", 0.0185, 0.423, 0.5815], ["Cl", "1a", 0.4997, 0.8983, 0.1147], ["F", "1a", 0.1794, 0.2434, 0.4032], ["F", "1a", 0.2595, 0.3452, 0.8145], ["F", "1a", 0.282, 0.6844, 0.5528], ["F", "1a", 0.7626, 0.1546, 0.6346], ["F", "1a", 0.7762, 0.4887, 0.3592], ["F", "1a", 0.8546, 0.5901, 0.7721]]}}, "notes_on_the_results": {"notes": ["The crystal's relaxation began in space group P1 with 9 atoms in the primitive cell, and ended within 0.03 Å of the higher symmetry of space group C2.", "Through its 2 Cl and 4 F, Hg shares an edge with 1 As, and corners with 2 Hg (Hg–Cl–Hg 137°) and 2 As. Through its 6 F, As shares an edge with 1 Hg, and corners with 2 Hg.", "The formation energy is relative to solid Hg, black As (not its usual form), Cl₂ molecules and F₂ molecules.", "No other structure of this formula was found to lie lower.", "No moments survive from a start with parallel spins.", "The band gap is indirect, from the zone-boundary point k = (0.5, 0.5, −0.5) to Γ. The least direct gap lies at Γ. Here k is in the reciprocal axes of the conventional cell."]}, "run_times": {"relaxation_and_ground_state": ["The learned potential PET-MAD, first guess at the structure, which DFT may not use (9 atoms): 16 s on 4 vCPUs (AMD EPYC).", "r²SCAN single point, 2 runs (9 atoms): 6 s (45 k-points) and 19 s (72 k-points, spin-polarised) on 4 vCPUs (Intel Xeon).", "r²SCAN relaxation, 3 runs (9 atoms): from 7 s (72 k-points, 2 steps) to 10 s (288 k-points, 2 steps) on 16 vCPUs, summing to 27 s.", "r²SCAN single point with band energies (9 atoms, 72 k-points, bands at 184 k-points): 9 s on 16 vCPUs (Intel Xeon).", "r²SCAN single point with band energies (9 atoms, 72 k-points, bands at 23 k-points): 14 s on 4 vCPUs (Intel Xeon).", "r²SCAN+SOC single point with band energies (9 atoms, 45 k-points, bands at 13 k-points): 4 s on 16 vCPUs (AMD EPYC).", "Together these used 14 vCPU-minutes."]}}